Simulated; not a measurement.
{"formula": "CaSc2O4", "space_group": "Cmcm", "property": "band gap under pressure", "method": {"name": "r²SCAN, from cells of slightly less and more volume with the shape and atoms relaxed, at 0 K", "program": "dft", "known_error": "In our tests of r²SCAN on nine mostly stiff crystals without moments, the gap's dE/d ln V was on average 1.0 eV from the measured one and its dE/dP 7 meV per GPa, though a soft crystal's error per GPa can be many times that."}, "notes": ["The remaining notes are on the crystal's structure and ground state.", "The gap in r²SCAN is typically 20 to 30% too narrow, by our tests."], "caution": "Some of these results are doubtful; see the notes after them.", "values": {"gap_slope_with_pressure_meV_per_GPa": -6.4, "gap_slope_with_log_volume_eV": 1.04, "least_direct_gap_slope_with_log_volume_eV": 0.91, "hydrostatic_bulk_modulus_GPa": 161}, "structure": {"cell": {"a": 3.111, "b": 10.277, "c": 10.363}, "sites": [["Ca", "4c", 0, 0.1121, 0.25], ["Sc", "8f", 0, 0.3663, 0.0724], ["O", "4a", 0, 0, 0], ["O", "4c", 0, 0.4505, 0.25], ["O", "8f", 0, 0.2657, 0.61]], "relaxed_in": "r²SCAN", "starting_structure": "a calculated one from the Alexandria database"}, "ground_state": {"method": "r²SCAN", "program": "dft", "energy_above_hull_meV_per_atom": 16, "band_gap_eV": 3.32, "magnetic_order": "none"}, "notes_on_the_results": {"notes": ["With 2% less and more volume (steps of 0.02 in ln V), and the shape and atoms relaxed, the pressure changes by +3.38 and −3.08 GPa, which is a bulk modulus of 161 GPa. Each 1% of volume changes a by 0.32%, b by 0.30% and c by 0.38%.", "The r²SCAN gap changes by −21 meV when squeezed and by +21 meV when stretched, so dE/d ln V is 1.04 eV and dE/dP is −6.4 meV per GPa.", "The least direct gap changes by −18 meV when squeezed and by +18 meV when stretched, so its dE/d ln V is 0.91 eV and its dE/dP is −5.6 meV per GPa.", "A slope of under 1 eV in the volume is within the method's error, so even its sign is unsure.", "The remaining notes are on the crystal's structure and ground state.", "The crystal lies 16 meV per atom above another structure of this formula, a measured one (COD 1528585) in space group Pnma."]}, "run_times": {"this_property": ["r²SCAN relaxation in a fixed cell, 6 runs (14 atoms, 240 k-points): from 8 s (3 steps) to 15 s (5 steps) on 16 vCPUs (AMD EPYC), summing to 68 s.", "r²SCAN single point with band energies, 3 runs (14 atoms, 80 k-points): from 14 s (bands at 44 k-points) to 17 s (bands at 60 k-points) on 4 vCPUs (AMD EPYC), summing to 45 s.", "Together these used 21 vCPU-minutes."]}}